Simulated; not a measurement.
{"formula": "ScAs", "space_group": "P6_3/mmc", "property": "electric field gradients and quadrupole couplings", "method": {"name": "r²SCAN", "program": "dft", "known_error": "In our tests on 74 crystals, 83 quadrupole couplings of various elements lay typically 10% from the measured ones, and within 25% four times in five, though small ones can be far off."}, "notes": ["The gradients are for atoms at rest. Vzz is the tensor's principal value of largest size. A coupling is the size of eQVzz/h, for the isotope's tabulated quadrupole moment Q (Stone, IAEA, INDC(NDS)-0833, 2021)."], "caution": "Some of these results are doubtful; see the notes after them.", "structure": {"cell": {"a": 3.847, "c": 6.591}, "sites": [["Sc", "2a", 0, 0, 0], ["As", "2c", "1/3", "2/3", 0.25]], "relaxed_in": "r²SCAN", "starting_structure": "a calculated one from the Alexandria database"}, "values": {"sites": {"Sc": {"Vzz_1e21_V_per_m2": -2.24, "asymmetry": 0.0, "isotope": "45Sc", "quadrupole_coupling_size_MHz": 11.9, "highest_NQR_line_MHz": 2.55}, "As": {"Vzz_1e21_V_per_m2": 0.51, "asymmetry": 0.0, "Vzz_axis": "along c", "isotope": "75As", "quadrupole_coupling_size_MHz": 3.84, "highest_NQR_line_MHz": 1.92}}}, "ground_state": {"method": "r²SCAN", "program": "dft", "energy_above_hull_meV_per_atom": 83, "magnetic_order": "none"}, "notes_on_the_results": {"notes": ["By Löwdin's projections, As's p orbital along the axis of Vzz holds 1.40 electrons, and the two across it 1.38 each on average. These counts move charge from anions to cations, so they compare only between sites with like neighbours, and to about 0.03 electron. In our tests an imbalance of under 0.2 electron followed the gradient poorly.", "At Sc, a coarser mesh of k-points may change the gradient by up to a quarter, or by 0.04 × 10²¹ V/m² where it is small.", "The remaining notes are on the crystal's structure and ground state.", "The crystal lies 83 meV per atom above another structure of this formula, a measured one (COD 1527138) in space group Fm-3m."]}, "run_times": {"this_property": ["r²SCAN single point with electric field gradients (4 atoms, 14,297 k-points): 16 s on 16 vCPUs (Intel Xeon).", "r²SCAN single point with electric field gradients (4 atoms, 5,733 k-points): 23 s on 4 vCPUs (Intel Xeon).", "r²SCAN single point (4 atoms, 2,890 k-points): 21 s on 4 vCPUs (Intel Xeon).", "Together these used 7.2 vCPU-minutes."]}}